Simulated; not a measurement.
{"material": "amorphous SiO₂/largely crystalline HfO₂ with an oxide layer of 50% V and 50% W", "family": "dipole layers between amorphous silica and largely crystalline hafnia", "design": {"dopant": "V", "codopant": "W", "share": 50}, "added_cations_1e14_per_cm2": {"V": 3.63, "W": 3.63}, "method": "Learned potentials made this structure. NEP89 quenched the two films, and PET-MAD relaxed them, and then, with every mass set to 25 u, melted the middle of the stack at 5000 K, held it at 3200 K for 4.5 ps, cooled it to 1400 K in 9 ps and then to 100 K, and relaxed it. r²SCAN at 500 eV (PAW, Γ point, dipole correction) then relaxed it for up to 12 steps, towards 0.12 eV/Å. Atoms tagged 0 stayed where the potentials put them, and those tagged 2 moved as one body. The undoped stacks' and crystalline oxides' values were calculated beforehand in the DFT code, with the same PAW files. A threshold shift is the vacuum step of a blank, which is the same stack with a layer of HfO₂, less this stack's. Each film's order is measured by the strongest Bragg peak of its outermost 12 cations, which is 1 in a perfect crystal. With only that many atoms, even a glass has a sizeable peak by chance. They are mostly atoms that are held during the melt, so either film can be less ordered nearer the layer. A cell counts only if a chain of bonds to oxygen joins the silica to the hafnia. By our own rule, a bond is within 1.25 times the sum of two covalent radii, or 3.1 Å for Ag, Cd, Hg, Tl, Pb, Bi and Po. This test wasn't applied to the blank's cells, or to those of the check against measurements.", "check_against_measurements": "This method missed its check: for six elements, differences between mean shifts were 0.32 V off, where 0.25 was allowed and predicting no change gives 0.44. That supports a large change's direction, and not its size. The other quantities are unchecked. No measured shift was compared for V. No measured shift was compared for W.", "limits": "There is no silicon channel, gate metal or fixed charge, and the layer was put at the interface by hand. The potentials have no explicit long-range electrostatics. PET-MAD's energies favour large dipoles more than r²SCAN's do, so it probably exaggerates differences between layers. The slab's free faces can set its gap. The melt's height is fixed by an assumed volume for each oxide, which the added thickness mostly repeats.", "zero_of_the_shifts": "The blank only adds HfO₂ to HfO₂, which should shift nothing, yet its vacuum step lies 0.26 ± 0.05 V from that of the stack with no layer, for an unknown cause. So the zero of these shifts is unsure by about that much, and those from the blank were mostly more negative than the measured ones. This layer's mean shift is negative from the blank and positive from the stack with no layer, so the calculation doesn't show which way it moves a threshold.", "threshold_shift_of_all_cells_V": {"mean": -0.227, "standard_error": 0.069, "cells": 107, "mean_from_the_stack_with_no_layer": 0.031}, "r2SCAN": {"vacuum_step_hafnia_less_silica_eV": -0.731, "slab_gap_eV": 2.12, "highest_filled_state_shares": {"O": 0.94, "Si": 0.0, "Hf": 0.06, "V": 0.0, "W": 0.0}, "lowest_empty_state_shares": {"O": 0.27, "Si": 0.0, "Hf": 0.03, "V": 0.66, "W": 0.03}, "threshold_shift_V": -0.828, "largest_force_left_eV_per_angstrom": 0.091, "dopants": {"V": {"effective_coordination_number": 3.67, "oxygen_bond_angstrom": 1.695, "share_of_its_oxygens_on_Si": 0.31, "share_of_its_oxygens_on_Hf": 0.25}, "W": {"effective_coordination_number": 4.47, "oxygen_bond_angstrom": 1.828, "share_of_its_oxygens_on_Si": 0.17, "share_of_its_oxygens_on_Hf": 0.33}}, "strongest_Bragg_peak_of_the_outermost": {"Hf": 1.0, "Si": 0.56}, "fewest_bonds_to_cut_to_part_the_films": 5, "Si_O_Si_bridges": 44, "oxygens_on_one_Si": 8, "O_O_bonds": 0}, "structure_from_the_learned_potentials": {"cell_angstrom": [10.5, 10.5, 30.0], "elements": "O O Si O O O O Si Si O O Si O O O Si O O Si Si Si O O Si O O O Si O O Si Si O O O O O Si Si O O O Si Si O O Si O O Si O O O O O O O O O Si O Si Si O O O O Si Si O O Si O Hf O Hf O Hf Hf O O Hf Hf O O O O Hf O O O O O O O Hf O Hf O Hf O Hf O O Hf O O Hf O O O Hf O Hf O O O O O Hf O O O Hf O O O O Hf Hf O Hf Hf Hf O O O Hf O O O O O Hf O O V O W W O O O O V O O V O O O W O W O O V O O O O O O O", "tags": "011101000101001110010010000011001100010010101110111010100001101011110111112211121121222211222112111112122111222222221111121112121221121222211222111111111111111111111111111111", "positions_angstrom": [[2.293, 9.936, 6.996], [7.921, 0.66, 9.717], [5.479, 8.848, 11.197], [2.981, 5.247, 10.698], [10.026, 10.475, 7.202], [9.076, 6.308, 11.893], [7.614, 9.796, 5.893], [3.198, 8.731, 6.402], [0.568, 2.601, 8.47], [3.56, 0.929, 11.872], [9.346, 1.275, 5.105], [3.028, 9.994, 12.388], [1.461, 1.271, 8.477], [9.196, 4.045, 5.236], [5.674, 2.581, 11.437], [6.664, 6.358, 9.55], [6.455, 8.853, 12.522], [6.15, 9.936, 8.048], [1.002, 10.329, 7.896], [6.858, 3.7, 11.413], [3.392, 6.002, 7.278], [3.493, 7.612, 7.555], [6.812, 4.45, 12.834], [0.441, 7.893, 5.602], [5.853, 1.203, 6.087], [0.282, 7.858, 7.243], [1.754, 5.787, 7.345], [6.083, 5.442, 6.544], [8.16, 6.984, 9.572], [5.614, 10.286, 10.427], [0.398, 6.431, 8.054], [9.341, 2.633, 6.025], [6.624, 4.888, 10.293], [3.573, 2.764, 9.995], [2.081, 8.043, 5.33], [0.166, 2.857, 6.928], [4.703, 9.292, 5.92], [2.958, 4.151, 9.472], [6.062, 10.117, 6.432], [10.09, 9.16, 5.021], [3.437, 3.438, 12.544], [6.029, 2.026, 8.548], [3.178, 5.014, 12.281], [9.2, 10.286, 5.796], [0.885, 9.534, 9.316], [1.438, 3.837, 9.052], [0.329, 9.815, 10.818], [9.614, 5.577, 7.458], [10.089, 0.738, 11.088], [4.076, 2.375, 11.479], [9.717, 2.57, 9.307], [6.267, 6.156, 7.987], [9.061, 8.338, 13.621], [4.55, 5.86, 6.077], [1.516, 9.71, 11.91], [10.116, 6.56, 5.09], [7.469, 5.895, 5.771], [5.995, 3.833, 6.548], [8.076, 2.392, 7.005], [6.399, 0.533, 9.217], [3.958, 8.818, 11.754], [9.087, 5.544, 5.881], [8.963, 1.688, 10.406], [3.85, 4.76, 8.248], [9.739, 8.63, 11.003], [1.968, 5.535, 13.205], [5.749, 7.498, 10.309], [9.445, 7.127, 10.526], [6.465, 2.39, 7.03], [8.199, 2.815, 11.282], [0.226, 6.571, 9.652], [8.828, 6.742, 13.44], [6.486, 9.943, 21.336], [9.904, 3.272, 19.854], [4.682, 0.515, 22.97], [8.174, 1.777, 24.549], [8.693, 7.201, 18.898], [5.221, 7.526, 17.194], [4.757, 0.586, 20.79], [6.42, 2.928, 24.978], [5.333, 1.188, 15.371], [10.079, 8.72, 19.575], [9.92, 4.362, 23.446], [9.879, 7.22, 21.069], [4.681, 5.765, 22.964], [9.927, 0.486, 24.923], [1.171, 0.52, 22.965], [4.676, 7.024, 24.546], [9.929, 1.856, 21.243], [6.552, 3.373, 17.486], [9.93, 8.178, 24.976], [8.177, 8.493, 23.163], [4.679, 8.492, 23.157], [8.445, 10.125, 19.119], [6.426, 7.117, 20.723], [4.675, 1.777, 24.549], [4.378, 9.894, 19.271], [4.726, 6.104, 20.777], [6.958, 6.197, 17.089], [6.386, 3.3, 19.652], [6.416, 1.903, 21.094], [1.172, 1.777, 24.548], [0.713, 4.906, 19.079], [1.171, 3.244, 23.156], [1.173, 7.028, 24.543], [1.213, 9.978, 19.349], [8.226, 2.266, 19.4], [1.153, 6.088, 20.828], [6.431, 0.486, 24.92], [4.674, 3.239, 23.154], [2.923, 5.735, 24.908], [9.927, 9.614, 23.449], [8.17, 5.77, 22.966], [2.922, 4.358, 23.444], [8.171, 3.243, 23.158], [1.166, 5.768, 22.963], [2.732, 4.592, 21.157], [6.542, 4.612, 21.31], [4.744, 2.1, 19.262], [2.894, 8.677, 19.673], [2.674, 3.92, 17.673], [2.924, 8.175, 24.974], [2.88, 9.826, 21.363], [8.098, 6.15, 20.931], [2.97, 7.154, 21.089], [6.425, 5.735, 24.922], [7.949, 2.917, 15.028], [6.424, 8.177, 24.979], [3.107, 3.245, 19.626], [6.43, 9.61, 23.452], [8.182, 0.519, 22.967], [1.224, 0.816, 20.882], [8.092, 0.711, 20.884], [6.423, 4.362, 23.448], [4.296, 9.078, 16.386], [9.922, 2.929, 24.976], [2.924, 0.486, 24.916], [8.176, 7.025, 24.55], [2.923, 2.926, 24.974], [2.805, 0.801, 16.387], [9.924, 4.651, 21.314], [1.176, 8.494, 23.152], [9.921, 5.736, 24.918], [2.927, 9.61, 23.449], [3.181, 10.032, 13.998], [4.209, 7.173, 18.824], [7.628, 9.379, 13.772], [1.154, 2.361, 19.423], [6.626, 2.428, 15.984], [1.286, 4.95, 17.211], [9.74, 5.308, 17.029], [6.635, 8.713, 17.944], [1.011, 4.042, 15.593], [7.333, 6.518, 14.098], [8.388, 5.872, 17.894], [7.606, 1.0, 16.862], [4.748, 4.606, 19.471], [0.606, 4.694, 13.987], [7.262, 9.259, 15.512], [5.528, 3.921, 15.049], [0.107, 3.551, 13.038], [7.948, 9.743, 17.29], [4.523, 5.785, 12.844], [5.793, 5.437, 14.136], [8.145, 4.771, 19.28], [3.008, 1.81, 21.074], [3.896, 0.043, 15.546], [9.878, 5.9, 14.318], [5.019, 6.498, 15.389], [8.052, 0.364, 13.487], [1.985, 6.439, 16.792], [1.181, 7.481, 19.3], [9.904, 9.847, 21.269], [9.545, 9.016, 17.163]]}, "structure_after_r2SCAN": {"cell_angstrom": [10.5, 10.5, 30.0], "elements": "O O Si O O O O Si Si O O Si O O O Si O O Si Si Si O O Si O O O Si O O Si Si O O O O O Si Si O O O Si Si O O Si O O Si O O O O O O O O O Si O Si Si O O O O Si Si O O Si O Hf O Hf O Hf Hf O O Hf Hf O O O O Hf O O O O O O O Hf O Hf O Hf O Hf O O Hf O O Hf O O O Hf O Hf O O O O O Hf O O O Hf O O O O Hf Hf O Hf Hf Hf O O O Hf O O O O O Hf O O V O W W O O O O V O O V O O O W O W O O V O O O O O O O", "tags": "011101000101001110010010000011001100010010101110111010100001101011110111112211121121222211222112111112122111222222221111121112121221121222211222111111111111111111111111111111", "positions_angstrom": [[2.293, 9.936, 6.996], [7.947, 0.651, 9.672], [5.507, 8.801, 11.195], [2.982, 5.208, 10.709], [10.026, 10.475, 7.202], [9.104, 6.244, 11.872], [7.614, 9.796, 5.893], [3.198, 8.731, 6.402], [0.568, 2.601, 8.47], [3.528, 0.867, 11.739], [9.346, 1.275, 5.105], [3.036, 9.949, 12.331], [1.461, 1.271, 8.477], [9.196, 4.045, 5.236], [5.68, 2.504, 11.387], [6.674, 6.315, 9.549], [6.471, 8.776, 12.523], [6.15, 9.936, 8.048], [1.002, 10.329, 7.896], [6.849, 3.644, 11.384], [3.392, 6.002, 7.278], [3.493, 7.612, 7.555], [6.78, 4.387, 12.804], [0.441, 7.893, 5.602], [5.853, 1.203, 6.087], [0.282, 7.858, 7.243], [1.754, 5.787, 7.345], [6.083, 5.442, 6.544], [8.17, 6.934, 9.569], [5.678, 10.241, 10.438], [0.398, 6.431, 8.054], [9.341, 2.633, 6.025], [6.626, 4.832, 10.261], [3.59, 2.75, 9.942], [2.081, 8.043, 5.33], [0.166, 2.857, 6.928], [4.703, 9.292, 5.92], [2.96, 4.141, 9.464], [6.062, 10.117, 6.432], [10.09, 9.16, 5.021], [3.446, 3.351, 12.507], [6.029, 2.026, 8.548], [3.175, 4.931, 12.289], [9.2, 10.286, 5.796], [0.892, 9.521, 9.305], [1.438, 3.835, 9.046], [0.326, 9.775, 10.808], [9.614, 5.577, 7.458], [10.099, 0.703, 11.075], [4.078, 2.316, 11.416], [9.729, 2.568, 9.321], [6.267, 6.156, 7.987], [9.103, 8.236, 13.608], [4.55, 5.86, 6.077], [1.514, 9.641, 11.898], [10.116, 6.56, 5.09], [7.469, 5.895, 5.771], [5.995, 3.833, 6.548], [8.076, 2.392, 7.005], [6.411, 0.526, 9.218], [3.971, 8.777, 11.709], [9.087, 5.544, 5.881], [8.977, 1.661, 10.402], [3.85, 4.76, 8.248], [9.725, 8.599, 10.98], [1.942, 5.395, 13.21], [5.765, 7.449, 10.311], [9.452, 7.086, 10.521], [6.465, 2.39, 7.03], [8.198, 2.771, 11.28], [0.244, 6.552, 9.651], [8.847, 6.644, 13.428], [6.524, 9.918, 21.292], [9.938, 3.23, 19.832], [4.713, 0.486, 22.939], [8.205, 1.748, 24.518], [8.723, 7.194, 18.833], [5.244, 7.497, 17.162], [4.785, 0.555, 20.753], [6.451, 2.899, 24.946], [5.398, 1.137, 15.313], [10.118, 8.682, 19.559], [9.951, 4.333, 23.415], [9.904, 7.189, 21.031], [4.712, 5.736, 22.933], [9.958, 0.457, 24.892], [1.202, 0.491, 22.934], [4.707, 6.995, 24.515], [9.965, 1.832, 21.22], [6.611, 3.312, 17.452], [9.961, 8.148, 24.945], [8.208, 8.464, 23.131], [4.71, 8.462, 23.126], [8.487, 10.082, 19.071], [6.455, 7.085, 20.697], [4.706, 1.748, 24.518], [4.404, 9.863, 19.233], [4.756, 6.068, 20.754], [6.958, 6.153, 17.081], [6.414, 3.263, 19.623], [6.445, 1.877, 21.067], [1.203, 1.748, 24.516], [0.734, 4.885, 19.047], [1.202, 3.215, 23.125], [1.204, 6.999, 24.511], [1.241, 9.948, 19.318], [8.26, 2.23, 19.375], [1.187, 6.058, 20.805], [6.462, 0.457, 24.889], [4.705, 3.21, 23.123], [2.955, 5.706, 24.877], [9.958, 9.585, 23.418], [8.201, 5.741, 22.934], [2.954, 4.329, 23.412], [8.203, 3.214, 23.127], [1.197, 5.739, 22.931], [2.762, 4.567, 21.118], [6.578, 4.583, 21.276], [4.775, 2.067, 19.227], [2.923, 8.647, 19.645], [2.713, 3.924, 17.643], [2.955, 8.146, 24.943], [2.911, 9.802, 21.327], [8.121, 6.116, 20.913], [3.01, 7.128, 21.062], [6.456, 5.706, 24.891], [7.984, 2.918, 14.985], [6.455, 8.147, 24.948], [3.141, 3.216, 19.593], [6.461, 9.581, 23.42], [8.213, 0.49, 22.936], [1.259, 0.789, 20.85], [8.118, 0.677, 20.854], [6.454, 4.332, 23.417], [4.344, 9.066, 16.325], [9.953, 2.9, 24.945], [2.955, 0.456, 24.885], [8.207, 6.996, 24.519], [2.954, 2.897, 24.943], [2.854, 0.783, 16.335], [9.953, 4.621, 21.281], [1.208, 8.465, 23.121], [9.952, 5.707, 24.887], [2.958, 9.581, 23.418], [3.242, 10.046, 13.931], [4.238, 7.138, 18.78], [7.69, 9.312, 13.73], [1.188, 2.331, 19.394], [6.691, 2.376, 15.95], [1.291, 4.906, 17.187], [9.753, 5.282, 16.996], [6.663, 8.688, 17.869], [0.986, 3.914, 15.606], [7.353, 6.433, 14.077], [8.405, 5.845, 17.87], [7.696, 0.969, 16.804], [4.783, 4.572, 19.44], [0.594, 4.534, 13.994], [7.318, 9.242, 15.45], [5.53, 3.868, 15.052], [0.102, 3.375, 13.061], [8.007, 9.706, 17.251], [4.5, 5.718, 12.855], [5.795, 5.37, 14.13], [8.161, 4.75, 19.245], [3.04, 1.789, 21.041], [3.947, 0.028, 15.492], [9.878, 5.758, 14.283], [5.043, 6.471, 15.356], [8.15, 0.28, 13.397], [1.962, 6.392, 16.71], [1.214, 7.444, 19.276], [9.935, 9.821, 21.235], [9.593, 8.991, 17.067]]}, "notes_on_the_results": {"note": "This is one small cell. Its step scatters from cell to cell by 0.6 to 1.2 V, depending on the layer, so only the mean of many is a prediction. A state's shares are as the DFT code divides it among the atoms, and another division would give other shares. In 26 of the 107 cells in the mean, cutting 3 bonds or fewer would part the two films. The other 81 have a mean shift of −0.27 ± 0.08 V."}, "run_times": ["melt and quench of 2 cells with the learned potential PET-MAD, 64 runs (174 atoms): 2,150 to 5,982 s each on 4 vCPUs (AMD EPYC, Intel Xeon).", "r²SCAN relaxation, 128 runs (174 atoms): 134 to 1,128 s each on 16 vCPUs (AMD EPYC, Intel Xeon).", "HSE06 single point (174 atoms): 727 s on 16 vCPUs (AMD EPYC)."]}